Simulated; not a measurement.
{"formula": "DyBi2O4I", "space_group": "P4/mmm", "property": "point defect", "of": {"defect": "Dy vacancy"}, "method": {"name": "r²SCAN supercell at one k-point, searched from several starting structures in PBEsol, corrected for its size, and set against HSE06's band edges", "program": "VASP 6.6.1, with our DFT code for the band edges and the permittivity, and pydefect 0.10.1 for the correction", "known_error": "This sort of defect wasn't checked systematically, but donors' levels deeper than 0.1 eV were 0.4 eV from measured ones on average, and anion vacancies' 0.6 eV, and localised holes were up to 0.8 eV too deep; formation energies were 0.5 eV off for Schottky and Frenkel pairs, nearly all in halides, and a like calculation of neutral oxygen vacancies was 0.8 eV off."}, "notes": ["Charges from +1 to −3 were calculated, in a supercell of 64 atoms whose images lie 11.1 Å apart. There, at one mean-value k-point, away from Γ, VASP relaxed 24 defect structures with PBEsol, and then, with r²SCAN, the best at each charge that the defect held. A relaxation stops, often at its first step in the second functional, once it is predicted to gain under 4 meV more in the first or 8 meV in the second, and that gain is counted. One that runs out of steps may have up to 50 meV left. The size correction (after Kumagai and Oba) uses a static permittivity of 18 to 29 by axis.", "The competing phases have Dy only as trivalent, so a real phase with another valence could raise the defect's least cost.", "At a charge of −1 or above, the vacancy's holes can bond the anions around it in many ways. So further starting structures brought those anions together, or moved one towards the empty site. The most promising new structures, if any, were also relaxed in r²SCAN, and count where it finds them clearly lower. A still lower one isn't ruled out.", "I₂ and O₂ are taken as no richer than at 1000 K and 1 bar, and all else is at 0 K.", "Each charge's spin was chosen at a k-point that splits degenerate levels, and in PBEsol unless another came close there, so a higher one may be the true one.", "The remaining notes are on the crystal's structure and ground state.", "Dy is calculated as trivalent, with its 4f electrons held in the core, so their moment and levels are left out. Its PAW file is pslibrary's, regenerated with an added f projector that was set by agreement with VASP.", "The gap in r²SCAN is typically 20 to 30% too narrow, by our tests.", "With spin–orbit coupling a gap in r²SCAN is usually too narrow, so it needn't be nearer the real one than the gap without.", "The ground state's values with spin–orbit coupling are our DFT code's without it, plus the changes that VASP finds in r²SCAN, since our DFT code can't add it with our PAW files that hold 4f electrons in the core."], "caution": "Some of these results are doubtful; see the notes after them.", "values": {"host_band_gap_eV": 2.17, "stable_charges": null, "transition_levels": [{"charges": "-1/-2", "above_valence_band_eV": null, "below_conduction_band_eV": null}, {"charges": "-2/-3", "above_valence_band_eV": 0.5, "below_conduction_band_eV": 1.67, "kind": "hole localised at the defect"}], "formation_energy_with_fermi_level_at_valence_band_top_eV": {"+1": 6.26, "-1": null, "-2": 6.87, "-3": 7.38}, "formation_energy_with_fermi_level_in_mid_gap_eV": 4.12, "growth_for_these_energies": {"favours_the_defect": "most", "chemical_potentials_from_elements_at_0_K_eV": {"Dy": -8.28}, "in_equilibrium_with": ["I₂ gas at 1000 K and 1 bar", "O₂ gas at 1000 K and 1 bar", "solid Bi₂O₃ from the Materials Project"]}, "opposite_growth": {"chemical_potentials_from_elements_at_0_K_eV": {"Dy": -6.16}, "in_equilibrium_with": ["elemental Bi", "I₂ gas at 1000 K and 1 bar", "solid Dy₂O₃ from the Materials Project"], "adds_to_formation_energy_eV": 2.12}, "unpaired_electrons_outside_4f_shells": {"-2": 1, "-3": 0}, "capture_of_a_carrier": {"charge_before": -2, "captures": "electron", "zero_phonon_line_eV": 1.67, "relaxation_energy_eV": 0.91, "mean_phonon_energy_meV": 37, "huang_rhys_factor": 24.4, "classical_barrier_to_nonradiative_capture_eV": 0.16, "emission_peak_if_radiative_eV": 0.75, "emission_width_at_300_K_eV": 0.55}}, "structure": {"cell": {"a": 3.907, "c": 9.677}, "sites": [["Dy", "1a", 0, 0, 0], ["Bi", "2h", 0.5, 0.5, 0.2543], ["O", "4i", 0, 0.5, 0.1414], ["I", "1b", 0, 0, 0.5]], "relaxed_in": "r²SCAN", "starting_structure": "a measured one from the Crystallography Open Database"}, "ground_state": {"method": "r²SCAN", "program": "our DFT code", "energy_above_hull_meV_per_atom": 0, "magnetic_order_without_4f_moments": "none"}, "notes_on_the_results": {"notes": ["Aligned by the mean electrostatic potential, HSE06's valence-band top lies 0.35 eV below r²SCAN's, and its conduction-band bottom 0.10 eV above r²SCAN's, whose gap is 1.72 eV with the supercell's settings. These values leave out spin–orbit coupling, which narrows the ground state's gap by 0.36 eV. The 4f electrons of Dy are held in the core, so any band edge, level or trapping that they would bring is left out. Unless it is said below, a deep level stays put while those edges move, so its depth changes by that edge's shift.", "The level (−1/−2) isn't given: a further hole may well be held like the one before it, but this method can't show how deeply. At the level (−2/−3) the hole is localised on a single O (one with 2 Bi and 1 Dy neighbours). Its energy is taken from the orbital that it empties, in the distorted cell with that orbital filled, since r²SCAN would spread it out, and moves with the valence-band top from r²SCAN to HSE06.", "At a charge of −3, its 8 nearest O (at first 2.39 Å away) move about 0.2 Å outwards. At a charge of +1, with two unpaired electrons and 81% of the atoms' spin on two O, its 8 nearest O (at first 2.39 Å away) move by up to 0.2 Å outwards and 0.8 Å inwards, and two O have formed a bond of 1.24 Å. At a charge of −2 the defect has the localised hole. 70% of its orbital is on one O. The O's 2 bonds to Bi, of 2.16 Å, lengthen by 0.13 Å, and its bond to Dy, of 2.29 Å, lengthens by 0.18 Å.", "At a charge of −1 it or the atoms near it can rearrange, but the best such structure that was found misses being stable by 0.25 eV where it comes nearest: its 8 nearest O (at first 2.39 Å away) move by up to 0.2 Å outwards and 0.3 Å inwards, and two O have formed a bond of 1.53 Å.", "At a charge of −2 the defect can capture an electron from the conduction-band bottom, which frees 1.67 eV. The atoms then move, by 3.6 amu^½ Å in mass-weighted distance, and give 0.91 eV to phonons, so the emission peaks at 0.75 eV. Of that relaxation, 0.28 eV is the correction for the cell's size, mostly for the ions' polarisation beyond it. The motion and its forces are only those within the cell. By the forces that set off that motion, the phonons' mean energy is 37 meV, and so the Huang–Rhys factor is 24. That makes the band 0.44 eV wide at half its height in the cold, and 0.55 eV at 300 K. The two states' parabolas cross 0.16 eV up, which is the classical barrier to capture without light. Any error in HSE06's gap passes into these energies. Stiff modes rule the phonons' mean energy, so the Huang–Rhys factor is a lower bound. In our tests in GaN, this method's emission peaks were 0.15 to 0.9 eV too low.", "These further numbers aren't settled. By r²SCAN's own states, at +1, 0, −1 and −3, without the trapped one, (+1/−3) lies 0.28 eV above the valence-band top.", "With the Fermi level at the valence-band top, Bi on Dy's site and a distant vacancy of Bi together cost 2.1 eV less, so there this vacancy may turn into such a pair. Whether a charge more positive than −1 is stable isn't known, since that turns on an energy that this method can't give.", "These numbers aren't settled, and are only for information. The charges that came out stable are +1, −2 and −3. With the Fermi level at the valence-band top, the formation energy came out at 6.73 eV at a charge of 0 and 6.82 eV or less at −1. A bound isn't a run's energy, but that of the next charge with a weakly bound carrier added. Counted from the valence-band top, the runs put the level (+1/−2) at 0.20 eV.", "The remaining notes are on the crystal's structure and ground state.", "The ground state's band edges weren't searched for again with spin–orbit coupling, so its gap with that may be too wide."]}, "run_times": {"this_property": ["Our DFT code, r²SCAN single point, 2 runs (8 atoms): 6 s (64 k-points) and 8 s (256 k-points) on 4 vCPUs (AMD EPYC).", "Our DFT code, HSE06 single point with band energies (8 atoms, 64 k-points, bands at 1 k-point): 21 s on 16 vCPUs (AMD EPYC).", "Our DFT code, r²SCAN single point with band energies (8 atoms, 128 k-points, bands at 4 k-points): 7 s on 4 vCPUs (AMD EPYC).", "Our DFT code, r²SCAN DFPT Γ-point phonons, permittivity and Born charges with their ground state (8 atoms, 100 k-points, 400-point k-mesh for the field's response in a reduced basis, 864-point k-mesh for the sum of the electric susceptibility): 1.9 min on 16 vCPUs (AMD EPYC).", "pydefect, finite-size charge corrections, 32 runs: 2 to 4 s each on 4 vCPUs, summing to 73 s.", "Its runs, timed or not, include those on the perfect crystal, and any on an element, but not those behind its hull of competing phases."]}}